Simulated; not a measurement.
{"material": "amorphous Co₄₀Fe₄₀B₂₀", "nominal_atomic_percent": {"B": 20, "Co": 40, "Fe": 40}, "how_its_cells_were_made": "The learned potential PET-OMat-S 1.0 cooled 4 melts of about 100 atoms (starting temperature 2600 to 2800 K) at 72 to 77 K/ps, with its pressure corrected to DFT's, to 45% of their starting temperature, and then to 300 K in a few ps. VASP, in r²SCAN at one k-point, with collinear spin from a ferromagnetic start, then relaxed each glass's atoms and volume at 0 K. So fast a quench leaves more disorder than a real glass has, and the composition may really crystallise or unmix.", "cell": "Number 3 of 4. One cell's values scatter about the glass's.", "atoms_in_the_cell": {"B": 20, "Co": 40, "Fe": 40}, "structure": {"method": "A learned potential's quench, relaxed in r²SCAN by VASP.", "cubic_cell_side_angstrom": 10.087, "positions_angstrom": {"B": [[9.87, 7.83, 4.37], [5.01, 4.29, 9.24], [4.34, 0.17, 7.97], [1.43, 7.9, 1.74], [8.54, 6.27, 9.12], [6.22, 5.92, 3.16], [4.99, 5.69, 8.02], [5.98, 6.84, 4.67], [2.93, 6.1, 5.37], [4.55, 1.81, 2.48], [10.08, 6.1, 4.52], [4.06, 0.37, 5.04], [2.5, 0.21, 7.76], [7.85, 0.78, 2.84], [9.95, 3.41, 7.35], [3.03, 1.61, 1.56], [2.57, 3.03, 5.99], [9.57, 9.42, 7.54], [5.59, 8.01, 6.08], [1.86, 5.7, 9.43]], "Co": [[3.14, 0.09, 3.21], [0.76, 9.4, 3.17], [9.46, 1.36, 4.04], [5.72, 0.57, 3.66], [9.26, 2.32, 9.39], [3.96, 4.27, 5.05], [3.07, 3.71, 2.34], [9.54, 0.69, 1.39], [9.38, 4.18, 3.8], [1.32, 8.72, 7.45], [4.72, 6.21, 6.12], [6.68, 4.71, 4.93], [1.59, 2.34, 7.91], [3.6, 1.49, 6.66], [5.31, 3.55, 3.19], [9.51, 8.07, 8.87], [9.13, 7.55, 6.42], [6.68, 1.8, 1.53], [7.62, 0.81, 5.35], [6.09, 7.96, 2.8], [5.89, 0.08, 9.25], [1.94, 9.9, 1.09], [9.03, 2.79, 1.93], [0.75, 4.25, 1.7], [7.44, 4.58, 2.37], [5.1, 2.23, 8.35], [7.61, 9.29, 7.32], [6.81, 3.26, 9.75], [7.34, 8.02, 9.38], [1.26, 2.25, 0.5], [6.23, 4.14, 7.26], [0.08, 6.23, 0.38], [3.8, 4.01, 7.48], [2.35, 5.96, 1.56], [0.67, 2.87, 5.43], [8.38, 4.47, 8.11], [4.7, 2.75, 0.67], [3.56, 8.87, 6.52], [8.42, 0.17, 9.36], [0.59, 4.15, 9.19]], "Fe": [[7.72, 6.8, 1.42], [0.35, 6.22, 8.01], [4.12, 6.03, 3.48], [9.33, 5.13, 6.09], [5.26, 5.2, 1.31], [7.17, 9.54, 1.26], [7.37, 2.62, 3.69], [8.62, 4.55, 0.38], [8.06, 6.49, 4.1], [1.64, 4.66, 6.81], [8.24, 3.04, 5.9], [5.64, 0.02, 6.39], [7.29, 1.77, 7.81], [5.32, 7.87, 8.09], [4.43, 8.48, 4.36], [0.78, 0.24, 9.16], [7.18, 8.58, 5.01], [1.66, 4.83, 4.12], [9.67, 9.55, 5.44], [4.66, 0.07, 1.29], [8.5, 8.91, 3.13], [3.53, 8.0, 1.78], [2.12, 7.54, 3.76], [5.46, 7.86, 0.51], [2.9, 3.89, 9.82], [1.27, 1.93, 2.9], [9.64, 8.57, 0.96], [6.55, 5.77, 9.38], [9.62, 1.26, 7.03], [3.35, 2.21, 4.21], [10.06, 6.67, 2.6], [1.74, 0.52, 5.42], [1.69, 7.74, 9.77], [5.64, 2.4, 5.59], [7.08, 6.48, 6.87], [3.51, 8.92, 9.26], [3.88, 6.23, 9.73], [1.25, 7.03, 5.85], [3.2, 1.29, 9.46], [2.88, 6.67, 7.63]]}}, "density": {"method": "The volume that VASP's r²SCAN gave after the learned potential's quench.", "known_error": "Against 31 measured amorphous metals it was 3% high on average, and its root-mean-square error in a change was 9%.", "g_per_cm3": 7.78}}